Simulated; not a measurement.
{"title": "Co-reactant's ligand exchange, on amorphous Ta₂O₅ with 4.7 OH per nm²: first Hf(NMe₂)₄ binds at O–H and loses NMe₂ as HNMe₂; and in this step H₂O replaces the grafted group's NMe₂ with OH, releasing HNMe₂", "sort": "co-reactant's ligand exchange", "process": "Steps of this sort occur in a co-reactant's half-cycle of atomic layer deposition. These molecules and this surface are one of many combinations that were calculated for comparison, and need not be a working process.", "equation": "O–Hf(NMe₂)₃* + H₂O → O–Hf(NMe₂)₂(OH)* + HNMe₂", "notation": "A star marks what is bound to the surface. The atoms before a grafted atom count the surface's hydrogens that its ligands have taken, and it may be bonded to more. NMe₂ is dimethylamido.", "surface": "amorphous Ta₂O₅ with 4.7 OH per nm², carrying the product of O–H* + Hf(NMe₂)₄ → O–Hf(NMe₂)₃* + HNMe₂. Its Hf atom is bonded to one O and one OH of the face's own", "molecules": ["Hf(NMe₂)₄, tetrakis(dimethylamido)hafnium (TDMAH)", "H₂O, water", "HNMe₂, dimethylamine"], "series": [{"series": "on several surfaces: first Hf(NMe₂)₄ binds at X–H and loses NMe₂ as HNMe₂; and in this step H₂O replaces the grafted group's NMe₂ with OH, releasing HNMe₂", "what_changes": "the surface", "here": "amorphous Ta₂O₅ with 4.7 OH per nm²"}, {"series": "on amorphous Ta₂O₅ with 4.7 OH per nm²: first M(NMe₂)₄ binds at O–H and loses NMe₂ as HNMe₂; and in this step H₂O replaces the grafted group's NMe₂ with OH, releasing HNMe₂", "what_changes": "the central atom M", "here": "Hf"}, {"series": "on amorphous Ta₂O₅ with 4.7 OH per nm²: first HfL₄ binds at O–H and loses L as HL; and in this step H₂O replaces the grafted group's L with OH, releasing HL", "what_changes": "the ligand L", "here": "NMe₂"}, {"series": "on amorphous Ta₂O₅ with 4.7 OH per nm²: first a precursor of Hf binds at O–H and loses NMe₂ as HNMe₂; and in this step H₂O replaces the grafted group's NMe₂ with OH, releasing HNMe₂", "what_changes": "the rest of the precursor", "here": "Hf(NMe₂)₄"}], "method": {"slab": "The slab was cut from a glass that the learned potential PET-MAD-S 1.6 quenched from the melt, and that r²SCAN+rVV10 relaxed to zero stress. Its lower part is held, and carries three split water molecules. That potential placed the water, and annealed the slab, and r²SCAN+rVV10 then chose among several forms. This is one patch of 1.3 nm² of one glass, whose sites differ from each other and from other patches'. For this record DFT relaxed all but the 49 held atoms of the slab's 129 (HfTa₂₄C₆H₂₉N₃O₆₆), in a periodic cell of 11.13 by 11.42 Å at 92° (1.27 nm²) that is 27.5 Å high.", "dft": "Plane-wave PAW DFT in our DFT code, with a cutoff of 540 eV (around which the plane waves fade out), the Γ point alone, Gaussian smearing of 0.01 eV and a dipole correction. Each gas is one molecule in a box, at the same cutoff. Structures were converged on r²SCAN+rVV10's own forces, to 0.03 eV/Å unless a doubt says otherwise, by our optimiser, in which a learned potential only chooses the next point. Each energy is then a single point with a search for lower electronic states, magnetic ones included. The values in HSE06-D3(BJ), rev-vdW-DF2, RPBE and ωB97M-V are such single points on r²SCAN+rVV10's structures, and not those methods' own minima or saddles. RPBE has no dispersion term, so can put a state that dispersion binds, as it does a large adsorbed molecule, far too high.", "search": "Paths were searched with the potential PET-MAD (PET-MAD-S 1.6, learned from r²SCAN without spin), with D3(BJ) added. From 7 choices of reacting atoms it relaxed 224 poses with the bonds half made, tried to climb from 32 of them to saddles, and drove the bonds from 20 other starts, and found 39 paths, repeats included. The choices were of these sorts: at the grafted Hf, with the molecule's hydrogen going straight to the NMe₂; at the grafted Hf, with the molecule's proton passed on by an OH bonded to one Hf and one Ta; at the grafted Hf, with the molecule's proton passed on by an OH bonded to two Ta. A second learned potential made 186 further searches for saddles and relaxed 200 poses of the adsorbed gas. The path that is given began as the second potential's proposal. 7 of the lowest paths were then tried in DFT. The record gives one that runs downhill from the gas if there is one, and otherwise the lowest, preferring those without side reactions. Each saddle has a negative curvature in DFT, and was followed down on both sides. A lower path, or another reaction altogether, may exist. Any barrier between the gas and the path's start wasn't searched for in DFT.", "zero_point_terms": "They are harmonic, from the vibrations of 20 atoms at and around the reacting bonds, with all the others held. Each is for r²SCAN+rVV10's own states, and needn't suit a method whose value is between others.", "warnings": "The optimiser's points go through the program's interface for dynamics, which can warn of a trajectory's energy whenever the search jumps to an unrelated structure. A real change of electronic state at a given structure shows against its single point, and is then listed as a doubt."}, "known_errors": ["This sort of step missed our check against measurements. Against 4 measured apparent activation energies, of silanes with silica's OH and of water with Al–CH₃, with zero-point terms added, r²SCAN+rVV10 was off by 0.27 eV on average (31% of their mean size), and too low in 2. On the same structures the error was 0.26 eV (30%) in HSE06-D3(BJ), 0.28 eV (33%) in rev-vdW-DF2, 0.48 eV (56%) in RPBE. Of 5 differences over 0.3 eV between those cases, r²SCAN+rVV10 had the right sign in 3, and was off by 0.45 eV (55%) on average. One reference was measured in supercritical CO₂, and one is our slope through two measured rates. No barrier of a metal precursor, or on a nitride, was checked. As a rough test of energies, one molecule's ligand exchanges in r²SCAN+rVV10 released this share of a whole cycle's measured heat, which includes the film's condensation: 72% for Al₂O₃.", "In 97 random steps of this kind, searched with one potential, a second search with twice the tries found a path more than 0.1 eV lower, or one with no barrier, in 16, where barriers averaged 0.9 eV. Three slower ones hadn't ended, and neither search can find a mechanism that wasn't among its routes.", "On our structures, mostly of non-metals, VASP's single points repeated 133 of r²SCAN+rVV10's barriers to 0.008 eV on average (1% of their mean size), and 159 reaction energies to 0.012 eV (1%). A finer k-mesh moved such values by under 0.01 eV on average (under 1%), and by 0.17 eV at most.", "Energies are electronic ones, extrapolated to no smearing, with no zero-point, thermal or entropy terms and no spin–orbit coupling. They hold for this slab and coverage, and the slab's size wasn't varied for this case."], "doubts": ["Some of these results are doubtful; see the notes after them."], "reacting_bonds": {"site_and_mechanism": "at the grafted Hf, with the molecule's hydrogen going straight to the NMe₂", "bonds_to_form": ["H131–N122", "Hf102–O130"], "bonds_to_break": ["O130–H131"], "bonds_free_to_break_or_stay": ["Hf102–N122"]}, "outcome": "One saddle was found on the path. The path's largest rise is from the path's end to the products apart.", "values": [{"quantity": "barrier"}, {"quantity": "saddle's energy from the gas"}, {"quantity": "reverse barrier, with further reactions"}, {"quantity": "largest rise, with further reactions", "definition": "Each method's own largest rise from one state to a later one, between the reactants and the products, among the states that it calculated. In r²SCAN+rVV10 it's from the path's end to the products apart. It isn't that of the equation as written, since other bonds have changed too (in the surface after the step, H98–O130 formed; in the path's end, H98–O130 formed).", "eV": {"r²SCAN+rVV10": 0.49, "HSE06-D3(BJ)": 0.45, "rev-vdW-DF2": 0.45, "RPBE": 0.18, "ωB97M-V": 0.52}, "agreement": "The slab's 4 methods with dispersion span 0.07 eV, or 14% of r²SCAN+rVV10's value.", "zero_point_term_to_add_eV": {"r²SCAN+rVV10": -0.1}}, {"quantity": "adsorption energy", "definition": "The energy of the adsorbed complex less that of the reactants apart. It's negative where the gas binds, before it reacts. Only places near the reacting sites were searched.", "eV": {"r²SCAN+rVV10": -0.9, "HSE06-D3(BJ)": -0.82, "rev-vdW-DF2": -0.8, "RPBE": -0.26, "ωB97M-V": -0.79}, "agreement": "The slab's 4 methods with dispersion agree on the sign, and span 0.11 eV, or 12% of r²SCAN+rVV10's value. RPBE, without dispersion, has the same sign as r²SCAN+rVV10.", "zero_point_term_to_add_eV": {"r²SCAN+rVV10": 0.09}}, {"quantity": "reaction energy, with further reactions", "definition": "The energy of the products apart less that of the reactants apart. It's negative where the step releases energy. The surface after was relaxed from this path's end, and may not be in its lowest form. It isn't that of the equation as written, since other bonds have changed too (in the surface after the step, H98–O130 formed).", "eV": {"r²SCAN+rVV10": -1.31, "HSE06-D3(BJ)": -1.21, "rev-vdW-DF2": -1.21, "RPBE": -1.34, "ωB97M-V": -1.29}, "agreement": "The slab's 4 methods with dispersion agree on the sign, and span 0.10 eV, or 8% of r²SCAN+rVV10's value. RPBE, without dispersion, has the same sign as r²SCAN+rVV10.", "zero_point_term_to_add_eV": {"r²SCAN+rVV10": 0.14}}, {"quantity": "reaction energy before anything leaves, with further reactions", "definition": "The energy of the path's end less that of the reactants apart. It isn't that of the equation as written, since other bonds have changed too (in the path's end, H98–O130 formed).", "eV": {"r²SCAN+rVV10": -1.8, "HSE06-D3(BJ)": -1.65, "rev-vdW-DF2": -1.66, "RPBE": -1.16, "ωB97M-V": -1.81}, "agreement": "The slab's 4 methods with dispersion agree on the sign, and span 0.16 eV, or 9% of r²SCAN+rVV10's value. RPBE, without dispersion, has the same sign as r²SCAN+rVV10.", "zero_point_term_to_add_eV": {"r²SCAN+rVV10": 0.24}}, {"quantity": "desorption energy of what leaves, with further reactions", "definition": "The energy of the products apart less that of the path's end. It includes the surface's relaxation afterwards, and no barrier to it was searched for. It isn't that of the equation as written, since other bonds have changed too (in the surface after the step, H98–O130 formed; in the path's end, H98–O130 formed).", "eV": {"r²SCAN+rVV10": 0.49, "HSE06-D3(BJ)": 0.45, "rev-vdW-DF2": 0.45, "RPBE": -0.17, "ωB97M-V": 0.52}, "agreement": "The slab's 4 methods with dispersion agree on the sign, and span 0.07 eV, or 14% of r²SCAN+rVV10's value. RPBE, without dispersion, has the opposite sign to r²SCAN+rVV10.", "zero_point_term_to_add_eV": {"r²SCAN+rVV10": -0.1}}], "states": {"about": "All of these are r²SCAN+rVV10's, unless a key names another method. An atom's number is its place in the cell, and a bonded neighbour is any atom within about 1.3 times the sum of the covalent radii, which at a saddle can be a mere contact. Energies count from the surface before the step, with any arriving gas far away. An imaginary wavenumber is from DFT's curvature along a direction that the optimiser's model gave, so its size is a lower limit. Stiff vibrations are the harmonic ones above 1300 cm⁻¹, of the atoms around the reacting bonds alone. A slab's gap and edges are those of the whole thin slab at its k-points, surface states and underside included, so they aren't the material's own. Where a molecule has no bound empty level, its LUMO is a state of its box. The dipole is the whole cell's, and is positive where its positive end is on top.", "in_order": [{"state": "the surface before the step", "is": "a minimum", "lengths_Å": {"Hf102–N122": 2.08}, "bonded_neighbours_Å": {"Hf102": "N104 2.01, N113 2.07, N122 2.08, O99 2.10, O97 2.21", "N122": "C123 1.45, C121 1.45, Hf102 2.08"}, "bader_charges_e": {"Hf102": 2.52, "N122": -1.26}, "gap_eV": {"r²SCAN+rVV10": 1.53, "HSE06-D3(BJ)": 2.43}, "band_edges_from_the_vacuum_eV": {"r²SCAN+rVV10": {"highest_filled": -4.57, "lowest_empty": -3.04}, "HSE06-D3(BJ)": {"highest_filled": -5.17, "lowest_empty": -2.75}}, "dipole_e_Å": 0.24}, {"state": "the arriving gas", "is": "a molecule of H₂O", "lengths_Å": {"O130–H131": 0.96}, "stiff_vibrations_per_cm": [1642, 3811, 3913], "bonded_neighbours_Å": {"O130": "H131 0.96, H132 0.96", "H131": "O130 0.96"}, "bader_charges_e": {"O130": -1.13, "H131": 0.57}, "homo_lumo_gap_eV": {"r²SCAN+rVV10": 7.22, "HSE06-D3(BJ)": 7.97}}, {"state": "the adsorbed complex", "is": "a minimum off the path, the lowest that was found with the gas whole, which may lie at another site", "energy_eV": -0.9, "lengths_Å": {"O130–H98": 1.59, "H131–N122": 1.7}, "bonded_neighbours_Å": {"H98": "O82 1.02", "N122": "C123 1.46, C121 1.46, Hf102 2.16", "O130": "H132 0.96, H131 1.02", "H131": "O130 1.02"}, "bader_charges_e": {"H98": 0.67, "N122": -1.25, "O130": -1.23, "H131": 0.61, "sum over the atoms from the gas": -0.04}, "gap_eV": {"r²SCAN+rVV10": 1.73, "HSE06-D3(BJ)": 2.64}, "dipole_e_Å": 0.12}, {"state": "the path's start", "is": "a minimum", "energy_eV": -0.79, "lengths_Å": {"H131–N122": 1.79, "Hf102–O130": 3.39, "O130–H131": 1.01, "Hf102–N122": 2.13}}, {"state": "the saddle", "is": "a saddle", "energy_eV": -0.78, "lengths_Å": {"H131–N122": 1.58, "Hf102–O130": 3.39, "O130–H131": 1.06, "Hf102–N122": 2.17}, "angles_deg": {"O130–H131–N122": 172, "Hf102–N122–H131": 90, "H131–O130–Hf102": 40, "N122–Hf102–O130": 51}, "imaginary_wavenumber_per_cm": 183, "bonded_neighbours_Å": {"Hf102": "N113 2.02, N104 2.05, N122 2.17, O99 2.05, O97 2.21", "N122": "C123 1.46, C121 1.47, Hf102 2.17", "O130": "H132 0.98, H131 1.06", "H131": "O130 1.06"}, "bader_charges_e": {"Hf102": 2.54, "N122": -1.25, "O130": -1.23, "H131": 0.59}, "gap_eV": {"r²SCAN+rVV10": 1.47, "HSE06-D3(BJ)": 2.37}, "dipole_e_Å": 0.11}, {"state": "the path's end", "is": "a minimum", "energy_eV": -1.8, "lengths_Å": {"Hf102–O130": 2.37, "O130–H131": 2.31, "Hf102–N122": 2.48}, "bonded_neighbours_Å": {"Hf102": "N113 2.03, N104 2.06, N122 2.48, O99 2.03, O97 2.19, O130 2.37", "O130": "H98 0.98, H132 0.99, Hf102 2.37", "H131": "N122 1.02"}, "bader_charges_e": {"Hf102": 2.59, "N122": -1.09, "O130": -1.28, "H131": 0.37}, "gap_eV": {"r²SCAN+rVV10": 1.74, "HSE06-D3(BJ)": 2.64}, "dipole_e_Å": 0.42, "other_bonds_since_the_reactants": "H98–O130 formed, and O82–H98 parted"}, {"state": "the surface after the step", "is": "a minimum", "lengths_Å": {"Hf102–O130": 2.26}, "stiff_vibrations_per_cm": [1644, 3090, 3774, 3785], "bonded_neighbours_Å": {"Hf102": "N113 2.01, N104 2.03, O99 2.02, O97 2.15, O130 2.26, O81 2.62", "O130": "H132 0.97, H98 1.00, Hf102 2.26"}, "bader_charges_e": {"Hf102": 2.59, "O130": -1.26}, "gap_eV": {"r²SCAN+rVV10": 1.8, "HSE06-D3(BJ)": 2.71}, "band_edges_from_the_vacuum_eV": {"r²SCAN+rVV10": {"highest_filled": -5.03, "lowest_empty": -3.23}, "HSE06-D3(BJ)": {"highest_filled": -5.65, "lowest_empty": -2.94}}, "dipole_e_Å": 0.11, "other_bonds_since_the_reactants": "O81–Hf102 and H98–O130 formed, and O82–H98 parted"}, {"state": "the leaving gas", "is": "a molecule of C₂H₇N", "lengths_Å": {"H131–N122": 1.01}, "bonded_neighbours_Å": {"N122": "H131 1.01, C121 1.45, C123 1.45", "H131": "N122 1.01"}, "bader_charges_e": {"N122": -1.03, "H131": 0.34}, "homo_lumo_gap_eV": {"r²SCAN+rVV10": 5.15, "HSE06-D3(BJ)": 5.6}}]}, "structures": {"about": "Positions in Å of the reacting groups and the atoms that hold them, with the vacuum along +z. The slab is periodic in its plane, so two bonded atoms may be printed a cell apart. The minima and saddles are r²SCAN+rVV10's.", "the path's start": "O97 2.41 5.24 15.81; H98 -1.62 4.91 17.62; O99 3.34 7.72 16.72; Hf102 2.90 6.03 17.83; N104 2.18 7.22 19.35; N113 4.80 5.49 18.29; C121 2.00 3.92 19.70; N122 1.76 4.30 18.31; C123 1.17 3.17 17.61; H124 2.54 4.71 20.23; H125 1.06 3.74 20.24; H126 2.60 3.01 19.76; H127 0.81 3.45 16.61; H128 1.88 2.34 17.51; H129 0.29 2.78 18.14; O130 -0.48 5.81 17.63; H131 0.32 5.30 17.98; H132 -0.23 6.07 16.72", "the saddle": "O97 2.43 5.23 15.81; H98 -1.52 4.92 17.59; O99 3.34 7.73 16.73; Hf102 2.88 6.04 17.81; N104 2.15 7.17 19.35; N113 4.76 5.47 18.29; C121 1.76 3.96 19.71; N122 1.65 4.33 18.30; C123 1.22 3.15 17.55; H124 2.17 4.78 20.30; H125 0.78 3.70 20.14; H126 2.41 3.08 19.84; H127 0.88 3.40 16.54; H128 2.03 2.40 17.47; H129 0.37 2.65 18.04; O130 -0.49 5.70 17.60; H131 0.36 5.17 17.96; H132 -0.26 5.98 16.69", "the path's end": "O97 2.13 5.12 15.86; H98 -0.67 5.59 17.52; O99 3.17 7.77 16.80; Hf102 2.41 6.15 17.77; N104 1.86 7.07 19.54; N113 4.21 5.31 18.17; C121 1.92 3.70 20.04; N122 1.32 4.16 18.77; C123 0.88 3.01 17.95; H124 2.24 4.57 20.61; H125 1.21 3.11 20.62; H126 2.79 3.08 19.82; H127 0.28 3.37 17.11; H128 1.75 2.47 17.58; H129 0.26 2.32 18.52; O130 0.07 6.22 17.39; H131 0.47 4.65 19.04; H132 0.02 6.45 16.42"}, "notes_on_the_results": {"doubts": ["The prepared surface is metastable. In r²SCAN+rVV10 the step before also gave a product 1.01 eV lower, in which a further proton or ligand had moved.", "By the path's end, H98–O130 formed, and O82–H98 parted too. The equation doesn't show that, and the energies include it.", "Another proposed path, which might be lower, came to nothing in DFT. The path has a hump, at which no saddle was found.", "One of the potential's lowest adsorbed complexes reacted as DFT relaxed it, by this step or another, so there may be a way with no barrier, or a deeper well before the saddle."]}, "run_times": ["search for the lowest product with the learned potential PET-MAD and D3(BJ), 2 runs (132 to 139 atoms): 799 to 876 s each on 16 vCPUs (AMD EPYC).", "first guesses at the step's saddles with the learned potential PET-MAD and D3(BJ), 2 runs (132 to 139 atoms): 721 to 843 s each on 16 vCPUs (AMD EPYC).", "relaxations with a learned potential, and not DFT, 3 runs (122 to 132 atoms): 38 to 56 s each on one shared H100.", "checks of the proposed structures with the learned potential PET-MAD and D3(BJ), 3 runs (132 to 139 atoms): 100 to 580 s each on 8 vCPUs (AMD EPYC).", "r²SCAN+rVV10 relaxation in our DFT code, with the learned potential PET-MAD choosing the steps, 18 runs (102 to 132 atoms): 49 to 412 s each on 16 vCPUs (AMD EPYC, Intel Xeon).", "r²SCAN+rVV10 single point in our DFT code, with a search for lower electronic states, 21 runs (102 to 132 atoms): 90 to 401 s each on 16 vCPUs (AMD EPYC, AMD EPYC 9755, Intel Xeon).", "r²SCAN+rVV10 relaxation of a molecule in our DFT code, with the learned potential PET-MAD choosing the steps (37 atoms): 97 s on 16 vCPUs (AMD EPYC).", "r²SCAN+rVV10 single point of a molecule in our DFT code, with a search for lower electronic states (37 atoms): 53 s on 16 vCPUs (AMD EPYC).", "relaxations with the learned potential PET-MAD and D3(BJ), 2 runs (122 to 129 atoms): 178 to 305 s each on 16 vCPUs (AMD EPYC, Intel Xeon).", "search for the step's paths with the learned potential PET-MAD and D3(BJ) (132 atoms): 7,007 s on 16 vCPUs (AMD EPYC).", "searches for saddles and their ends with a learned potential, and not DFT, 3 runs (132 atoms): 42 to 556 s each on one shared H100.", "turning groups about their bonds, with no energies: 4 s on 4 vCPUs (Intel Xeon).", "r²SCAN+rVV10 relaxation of a molecule in our DFT code, with the learned potential PET-MAD choosing the steps, 3 runs (3 to 10 atoms): 12 to 25 s each on 8 vCPUs (AMD EPYC, Intel Xeon).", "r²SCAN+rVV10 single point of a molecule in our DFT code, with a search for lower electronic states, 3 runs (3 to 10 atoms): 15 to 29 s each on 8 vCPUs (AMD EPYC, AMD EPYC 9755).", "r²SCAN+rVV10 search for saddles and their ends in our DFT code, with the learned potential PET-MAD choosing the steps (132 atoms): 32,749 s on 16 vCPUs (Intel Xeon).", "rev-vdW-DF2 single point of a molecule in our DFT code, with a search for lower electronic states, 2 runs (3 to 10 atoms): 11 to 20 s each on 8 vCPUs (AMD EPYC, AMD EPYC 9755).", "RPBE single point of a molecule in our DFT code, with a search for lower electronic states, 2 runs (3 to 10 atoms): 6 to 20 s each on 8 vCPUs (AMD EPYC, Intel Xeon).", "HSE06-D3(BJ) single point of a molecule in our DFT code, with a search for lower electronic states, 2 runs (3 to 10 atoms): 12 to 22 s each on 8 vCPUs (AMD EPYC, AMD EPYC 9755).", "ωB97M-V single point of a molecule in our DFT code, with a search for lower electronic states, 2 runs (3 to 10 atoms): 34 to 122 s each on 8 vCPUs (AMD EPYC, Intel Xeon).", "rev-vdW-DF2 single point in our DFT code, with a search for lower electronic states (129 atoms): 74 s on 16 vCPUs (AMD EPYC).", "RPBE single point in our DFT code, with a search for lower electronic states (129 atoms): 152 s on 16 vCPUs (Intel Xeon).", "HSE06-D3(BJ) single point in our DFT code, with a search for lower electronic states (129 atoms): 523 s on 16 vCPUs (AMD EPYC).", "ωB97M-V single point in our DFT code, with a search for lower electronic states (129 atoms): 2,059 s on 16 vCPUs (AMD EPYC).", "rev-vdW-DF2 single points on 4 structures in our DFT code, with a search for lower electronic states (132 atoms): 350 s on 16 vCPUs (Intel Xeon).", "RPBE single points on 4 structures in our DFT code, with a search for lower electronic states (132 atoms): 371 s on 16 vCPUs (Intel Xeon).", "HSE06-D3(BJ) single points on 4 structures in our DFT code, with a search for lower electronic states (132 atoms): 79 s on one H100.", "ωB97M-V single points on 4 structures in our DFT code, with a search for lower electronic states (132 atoms): 162 s on one H100.", "r²SCAN+rVV10 force constants by finite differences in our DFT code, 5 runs (122 to 132 atoms): 557 to 2,020 s each on 16 vCPUs (AMD EPYC, Intel Xeon).", "r²SCAN+rVV10 force constants by finite differences in our DFT code, 2 runs (3 to 10 atoms): 35 to 365 s each on 8 vCPUs (AMD EPYC, Intel Xeon)."]}